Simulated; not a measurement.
{"formula": "Hf3N2", "space_group": "R-3m", "property": "relaxed structure and formation energy", "method": {"name": "r²SCAN", "program": "dft", "known_error": "On compounds other than oxides and halides in our tests, it missed measured formation enthalpies by 0.06 eV per atom and volumes by 1.6% on average."}, "notes": ["A learned potential took the relaxation's first steps, and DFT finished it. No distortion of lower symmetry was looked for, except any that an order of spins or orbitals brings, so the crystal may be unstable against one.", "The values with spin–orbit coupling rest on a further run, with no atom moved. All the others leave it out.", "The hull is built from a list of measured and predicted phases of these elements, in the same method. Most of those were relaxed by a learned potential and then loosely by DFT, which in a few left the potential's cell as it was.", "In our tests the cohesive energies of 22 transition metals missed by 0.4 eV per atom on average, and a compound carries its elements' errors in proportion.", "The states at the Fermi level are averaged over about 0.1 eV.", "A label such as Hf1 counts that element's sites, in the structure's order.", "The formation energy is relative to hcp Hf and N₂ molecules.", "The relaxed crystal is itself among the listed phases, one from the Materials Project."], "values": {"formation_energy_eV_per_atom": -1.608, "energy_above_hull_meV_per_atom": 0, "cohesive_energy_eV_per_atom": 7.34, "band_gap_eV": 0.0, "states_at_fermi_level_per_eV_per_atom": 0.25, "unenhanced_sommerfeld_coefficient_mJ_per_K2_per_mol_of_atoms": 0.59, "density_g_per_cm3": 13.5, "volume_Å3_per_atom": 13.86, "magnetic_order": "none", "formation_energy_with_spin_orbit_eV_per_atom": -1.608, "band_gap_with_spin_orbit_eV": 0.0, "states_at_fermi_level_with_spin_orbit_per_eV_per_atom": 0.25, "dimensions_of_bonding": 3, "is_polar": false, "nearest_neighbours_Å": {"Hf–N": 2.25}, "neighbours": {"Hf1": "6 N at 2.25 Å and 12 Hf (6 at 3.21 and 6 at 3.22 Å) [HfN₆ octahedron]", "Hf2": "3 N at 2.30 Å and 12 Hf (3 at 3.12, 6 at 3.21 and 3 at 3.22 Å)", "N": "6 Hf (3 at 2.25 and 3 at 2.30 Å)"}, "lowest_mixture_of_other_formulas": [{"formula": "Hf2N", "space_group": "Pnnm", "share_of_atoms": 0.6, "formation_energy_eV_per_atom": -1.355, "structure_is_from": "OQMD"}, {"formula": "HfN", "space_group": "P6_3/mmc", "share_of_atoms": 0.4, "formation_energy_eV_per_atom": -1.918, "structure_is_from": "OQMD"}], "energy_above_that_mixture_meV_per_atom": -28}, "structure": {"cell": {"a": 3.209, "c": 23.319}, "sites": [["Hf", "3a", 0, 0, 0], ["Hf", "6c", 0, 0, 0.2205], ["N", "6c", 0, 0, 0.388]], "relaxed_in": "r²SCAN", "before_relaxation": {"source": "a calculated one from the Materials Project", "space_group": "R-3m", "cell": {"a": 3.199, "c": 23.265}, "sites": [["Hf", "3a", 0, 0, 0], ["Hf", "6c", 0, 0, 0.2206], ["N", "6c", 0, 0, 0.3881]]}}, "notes_on_the_results": {"notes": ["The HfN in the mixture lies 39 meV per atom below a measured form, which is in space group Fm-3m (COD 1539063).", "Learned potentials relaxed some other structures of this formula and put them higher, and DFT didn't calculate them, so one may still be lower. The nearest are in space groups R-3c and R3m, and are estimated to lie about 35 and 85 meV per atom higher.", "No lower state came from starting with parallel spins.", "Its electrons could fill whole bands, but these overlap the next by at least 1.30 eV."]}, "run_times": {"relaxation_and_ground_state": ["The learned potential PET-MAD, first guess at the structure, which DFT may not use (5 atoms): 13 s on 4 vCPUs (AMD EPYC).", "r²SCAN single point, 5 runs (5 atoms): from 5 s (578 k-points, light settings) to 23 s (578 k-points, spin-polarised, light settings) on 4 vCPUs, summing to 70 s.", "r²SCAN relaxation (5 atoms, 675 k-points, 6 steps): 44 s on 4 vCPUs (AMD EPYC).", "r²SCAN single point with band energies (5 atoms, 722 k-points, bands at 319 k-points): 21 s on 4 vCPUs (Intel Xeon).", "r²SCAN single point with density of states (5 atoms, 432 k-points, 3,456-point k-mesh for the density of states): 14 s on 4 vCPUs (Intel Xeon).", "r²SCAN+SOC single point with density of states (5 atoms, 432 k-points, 3,456-point k-mesh for the density of states): 33 s on 16 vCPUs (AMD EPYC).", "Together these used 20 vCPU-minutes."]}}